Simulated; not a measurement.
{"formula": "Ca3Rh4Ge13", "space_group": "Pm-3n", "property": "relaxed structure and formation energy", "method": {"name": "r²SCAN", "program": "dft", "known_error": "On alloys and other crystals with few anions or none in our tests, it missed measured formation enthalpies by 0.05 eV per atom and volumes by 1.5% on average. Its competing phases and elements may have used any of our builds. Put on one zero, their energies agreed within 0.13 meV per atom in nine of ten, but about one magnetic run in fifty ended in another state."}, "notes": ["A learned potential took the relaxation's first steps, and DFT finished it. No distortion of lower symmetry was looked for, except any that an order of spins or orbitals brings, so the crystal may be unstable against one.", "The hull is built from a list of measured and predicted phases of these elements, in the same method. Most of those were relaxed by a learned potential and then loosely by DFT, which in a few left the potential's cell as it was.", "In our tests the cohesive energies of 22 transition metals missed by 0.4 eV per atom on average, and a compound carries its elements' errors in proportion.", "The states at the Fermi level are averaged over about 0.1 eV.", "A label such as Ge1 counts that element's sites, in the structure's order.", "The formation energy is relative to fcc Ca, fcc Rh and diamond Ge.", "Our list of phases has no other structure of this formula, so none was compared."], "structure": {"cell": {"a": 9.021}, "sites": [["Ca", "6c", 0.25, 0, 0.5], ["Rh", "8e", 0.25, 0.25, 0.25], ["Ge", "2a", 0, 0, 0], ["Ge", "24k", 0, 0.1439, 0.2969]], "relaxed_in": "r²SCAN", "before_relaxation": {"source": "a calculated one from the Materials Project", "space_group": "Pm-3n", "cell": {"a": 9.058}, "sites": [["Ca", "6c", 0.25, 0, 0.5], ["Rh", "8e", 0.25, 0.25, 0.25], ["Ge", "2a", 0, 0, 0], ["Ge", "24k", 0, 0.1449, 0.3018]]}}, "values": {"formation_energy_eV_per_atom": -0.428, "energy_above_hull_meV_per_atom": 89, "cohesive_energy_eV_per_atom": 4.35, "band_gap_eV": 0.0, "states_at_fermi_level_per_eV_per_atom": 0.38, "unenhanced_sommerfeld_coefficient_mJ_per_K2_per_mol_of_atoms": 0.89, "density_g_per_cm3": 6.68, "volume_Å3_per_atom": 18.36, "magnetic_order": "none", "dimensions_of_bonding": 3, "is_polar": false, "nearest_neighbours_Å": {"Rh–Ge": 2.49, "Ge–Ge": 2.6, "Ca–Ge": 3.18}, "neighbours": {"Ca": "12 Ge (8 at 3.18 and 4 at 3.24 Å) and 4 Rh at 3.19 Å", "Rh": "6 Ge at 2.49 Å and 3 Ca at 3.19 Å", "Ge1": "12 Ge at 2.98 Å [distorted icosahedron]", "Ge2": "2 Rh at 2.49 Å, 8 Ge (1 at 2.60 and 7 at 2.98 to 3.28 Å) and 3 Ca (2 at 3.18 and 1 at 3.24 Å)"}, "lowest_mixture_of_other_formulas": [{"formula": "CaRh2Ge2", "space_group": "I4/mmm", "share_of_atoms": 0.5, "formation_energy_eV_per_atom": -0.867, "structure_is_from": "the Materials Project"}, {"formula": "Ge", "share_of_atoms": 0.35}, {"formula": "CaGe2", "space_group": "R-3m", "share_of_atoms": 0.15, "formation_energy_eV_per_atom": -0.56, "structure_is_from": "the Materials Project"}], "energy_above_that_mixture_meV_per_atom": 89}, "measured": ["Measured: band gap 0 eV (Pr3Rh2Sn13 type, cP40, a metal, no gap)."], "notes_on_the_results": {"notes": ["The relaxed crystal is itself among the listed phases, one from the Materials Project, and the Materials Project or the COD lists a sample in its space group.", "No moments survive from a start with parallel spins."]}, "run_times": {"relaxation_and_ground_state": ["The learned potential PET-MAD, first guess at the structure, which DFT may not use (40 atoms): 11 s on 4 vCPUs (AMD EPYC).", "r²SCAN single point, 2 runs (40 atoms, spin-polarised): 14 s (3×3×3 k-mesh) and 17 s (54 k-points, light settings) on 16 vCPUs (AMD EPYC).", "r²SCAN single point (40 atoms, 54 k-points, light settings): 22 s on 4 vCPUs (AMD EPYC).", "r²SCAN relaxation, 2 runs (40 atoms): 24 s (54 k-points, 6 steps) and 40 s (128 k-points, 5 steps) on 16 vCPUs (AMD EPYC).", "r²SCAN single point with band energies, 2 runs (40 atoms, 54 k-points, bands at 36 k-points): 33 to 34 s each on 16 vCPUs (AMD EPYC).", "Together these used 45 vCPU-minutes."]}}